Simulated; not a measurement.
{"formula": "Ca2Au5Ga2", "space_group": "P4/mmm", "property": "electric field gradients and quadrupole couplings", "method": {"name": "r²SCAN", "program": "dft", "known_error": "These runs use's own PAW data, which differ from the ground state's."}, "notes": ["The gradients are for atoms at rest. Vzz is the tensor's principal value of largest size. A coupling is the size of eQVzz/h, for the isotope's tabulated quadrupole moment Q (Stone, IAEA, INDC(NDS)-0833, 2021). A site's number counts its element's sites in the structure's order.", "Spin–orbit coupling is left out, which can move the gradients at and beside Au. In our tests it moved some heavy elements' by next to nothing, and Bi's in Bi₂Se₃ by over half."], "caution": "Some of these results are doubtful; see the notes after them.", "values": {"sites": {"Ca1": {"Vzz_1e21_V_per_m2": 1.3, "asymmetry": 0.0, "isotope": "43Ca", "quadrupole_coupling_size_MHz": 1.28, "highest_NQR_line_MHz": 0.275}, "Ca2": {"Vzz_1e21_V_per_m2": -0.88, "asymmetry": 0.0, "isotope": "43Ca", "quadrupole_coupling_size_MHz": 0.87, "highest_NQR_line_MHz": 0.186}, "Au1": {"Vzz_1e21_V_per_m2": -2.16, "asymmetry": 0.0, "Vzz_axis": "along c (towards a neighbouring Ga)", "isotope": "197Au", "quadrupole_coupling_size_MHz": 28.6, "highest_NQR_line_MHz": 14.3}, "Au2": {"Vzz_1e21_V_per_m2": -13.0, "asymmetry": 0.86, "Vzz_axis": "at right angles to c", "isotope": "197Au", "quadrupole_coupling_size_MHz": 172, "highest_NQR_line_MHz": 95.9}, "Ga": {"Vzz_1e21_V_per_m2": 0.86, "asymmetry": 0.0, "isotope": "69Ga", "quadrupole_coupling_size_MHz": 3.56, "highest_NQR_line_MHz": 1.78}}}, "structure": {"cell": {"a": 4.468, "c": 9.04}, "sites": [["Ca", "1a", 0, 0, 0], ["Ca", "1b", 0, 0, 0.5], ["Au", "1c", 0.5, 0.5, 0], ["Au", "4i", 0, 0.5, 0.2257], ["Ga", "2h", 0.5, 0.5, 0.3624]], "relaxed_in": "r²SCAN", "starting_structure": "a calculated one from the Alexandria database"}, "ground_state": {"method": "r²SCAN", "program": "dft", "energy_above_hull_meV_per_atom": 60, "magnetic_order": "none"}, "notes_on_the_results": {"notes": ["At Au1, a coarser mesh of k-points changes the gradient by 7%.", "By Löwdin's projections in the DFT code, Au1's d orbitals hold 9.70 electrons, and dxy + dx²−y² − (dxz + dyz)/2 − dz² is 0.00, with z along the axis of Vzz; Au2's d orbitals hold 9.66 electrons, and dxy + dx²−y² − (dxz + dyz)/2 − dz² is +0.06, with z along the axis of Vzz. These counts move charge from anions to cations, so they compare only between sites with like neighbours, and to about 0.03 electron. A positive imbalance makes Vzz more positive, but uneven p orbitals, which aren't counted, often outweigh it.", "The gradient at Au1 and Au2 is less sure than the known error says. Those of linear gold(I) were 11 to 38% too small, and those of square-planar gold(III) up to 1.9 mm/s off, most of all where the measured one is near zero.", "At Ca1, Ca2 and Ga, a coarser mesh of k-points may change the gradient by up to a quarter, or by 0.04 × 10²¹ V/m² where it is small.", "Where the asymmetry is near 1, Vzz's sign and axis say little."]}, "run_times": {"this_property": ["r²SCAN single point with electric field gradients (9 atoms, 2,250 k-points): 46 s on 4 vCPUs (Intel Xeon).", "r²SCAN single point with electric field gradients on a coarser k-mesh as a check (9 atoms, 980 k-points): 64 s on 4 vCPUs (Intel Xeon).", "r²SCAN single point (9 atoms, 486 k-points): 28 s on 4 vCPUs (AMD EPYC).", "Together these used 9.2 vCPU-minutes."]}}